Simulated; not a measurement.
{"formula": "GdNpCl6", "space_group": "C2", "property": "altermagnetism and spin splitting", "method": {"name": "r²SCAN+rVV10", "program": "dft", "known_error": "Its classing of a given order agreed with a second analysis for all 137 antiferromagnets in our tests, so it is as sure as the calculated order and structure."}, "notes": ["These values belong to the calculated collinear order, which may well not be the real one, and another order would have others.", "The values leave out spin–orbit coupling.", "The remaining notes are on the crystal's structure and ground state.", "A partly filled 5f shell has several states in r²SCAN, and a calculation can end in one that is up to 0.1 eV per atom above the lowest, with another gap and another ranking of the magnetic orders.", "The moments on neptunium are the spins alone, without the orbital moment, which opposes the spin and is usually as large or larger. The real moments on neptunium, and their order, may be quite different, or they may vanish.", "r²SCAN puts the filled 5f levels of neptunium too high and the empty ones too low, so the real gap may be much wider than r²SCAN's, as it was by 1.5 to 2 eV in our tests of three dioxides.", "With spin–orbit coupling a gap in r²SCAN+rVV10 is usually too narrow, so it needn't be nearer the real one than the gap without.", "r²SCAN+rVV10 can choose the wrong magnetic order, or give one to a crystal that really has none."], "caution": "The crystal's structure or ground state is in some doubt; see the notes after the results.", "values": {"is_altermagnet": false, "largest_spin_moment_within_a_sphere_μB": 6.94}, "structure": {"cell": {"a": 7.082, "b": 12.313, "c": 6.266, "beta": 112.21}, "sites": [["Gd", "2a", 0, 0, 0], ["Np", "2a", 0, 0.6693, 0], ["Cl", "4c", 0.2205, 0.8387, 0.2609], ["Cl", "4c", 0.2369, 0.0095, 0.7542], ["Cl", "4c", 0.2449, 0.6543, 0.7488]], "relaxed_in": "r²SCAN+rVV10", "starting_structure": "a calculated one from the Open Quantum Materials Database"}, "ground_state": {"method": "r²SCAN+rVV10", "program": "dft", "energy_above_hull_meV_per_atom": 106, "magnetic_order": "antiferromagnetic"}, "notes_on_the_results": {"notes": ["In the calculated order, Np spins are opposed in all of the Np–Np pairs at 6.27 Å and in all at 7.08 Å. In the calculated order, Gd spins are opposed in all of the Gd–Gd pairs at 6.27 Å and in all at 7.08 Å. The real crystal's pattern can be another.", "It isn't an altermagnet, since a translation takes one spin's atoms to the other's, which makes the two spins' bands the same at every k-point. None of the orders that were searched is one.", "The remaining notes are on the crystal's structure and ground state.", "In its magnetic order, a distortion strains the crystal by up to 2.1% and shifts atoms by up to 0.06 Å, which is averaged out in the structure that is given."]}}